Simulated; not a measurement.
{"formula": "Ca2GeS4", "space_group": "Ama2", "property": "phonon spectrum", "method": {"name": "harmonic phonons by finite displacements in r²SCAN", "program": "Our DFT code for the forces and phonopy 4.13 for the interpolation, with our own scripts for the force constants and sums", "known_error": "In our tests of r²SCAN, 11 of 136 crystals with a measured structure had an imaginary mode, and in 7 crystals whose lowest mode was at 20i to 73i cm⁻¹, VASP's lay within 9 cm⁻¹ of it."}, "notes": ["The force constants are from frozen waves at 6 distinct wavevectors, on a superlattice that is at least 12 Å across.", "The LO–TO splitting is from Born charges and ε∞ found by perturbation theory in our DFT code with r²SCAN.", "The optical frequencies at Γ are without the shift of the longitudinal modes.", "The zone's boundary is listed only where a wave doubles the cell.", "The dispersion's lines are in the reciprocal axes of the conventional cell, and run from Γ up to the wave that doubles the primitive cell. A point with * is interpolated, which is least sure for the lowest branches, and can make a real mode imaginary. At ζ = 0 the longitudinal modes have their shift for that direction.", "A negative frequency is an imaginary one.", "Wavevectors q are in the reciprocal axes of the conventional cell. After ≡ comes the shortest equivalent one.", "The remaining notes are on the crystal's structure and ground state.", "The gap in r²SCAN is typically 20 to 30% too narrow, by our tests."], "caution": "Some of these results are doubtful; see the notes after them.", "values": {"has_imaginary_modes": true, "most_imaginary_frequency_cm-1": -38, "most_imaginary_at": "q = (0, 0, 1) ≡ (0, 1, 0)", "highest_frequency_cm-1": 423, "optical_frequencies_at_gamma_cm-1": [25, 72, 84, 86, 89, 110, 114, 124, 129, 134, 149, 157, 159, 165, 167, 172, 176, 193, 193, 195, 207, 209, 210, 215, 218, 226, 243, 249, 263, 294, 300, 358, 360, 371, 379, 396, 403, 404, 409], "highest_longitudinal_frequency_at_gamma_cm-1": 423, "frequencies_at_zone_boundary_cm-1": {"q = (0, 0, 1) ≡ (0, 1, 0)": [-38, 58, 66, 80, 85, 98, 101, 101, 103, 114, 114, 119, 120, 126, 148, 155, 168, 170, 172, 185, 191, 191, 204, 216, 220, 228, 232, 234, 243, 243, 248, 260, 299, 300, 363, 366, 386, 392, 397, 406, 407, 409], "q = (0, 1/2, 1/2)": [11, 51, 54, 77, 83, 85, 88, 108, 108, 119, 124, 126, 130, 138, 146, 159, 164, 173, 174, 175, 185, 185, 188, 205, 215, 216, 224, 227, 247, 255, 256, 262, 301, 307, 360, 363, 380, 381, 400, 402, 404, 415], "q = (1/2, 0, 0)": [39, 39, 48, 48, 61, 61, 97, 97, 110, 110, 121, 121, 140, 140, 163, 163, 168, 168, 172, 172, 191, 191, 197, 197, 211, 211, 217, 217, 231, 231, 286, 286, 300, 300, 359, 359, 374, 374, 402, 402, 418, 418], "q = (1/2, 0, 1) ≡ (1/2, 1, 0)": [44, 44, 67, 67, 88, 88, 101, 101, 105, 105, 119, 119, 127, 127, 158, 158, 173, 173, 178, 178, 185, 185, 205, 205, 224, 224, 234, 234, 242, 242, 258, 258, 299, 299, 364, 364, 388, 388, 403, 403, 408, 408], "q = (1/2, 1/2, 1/2)": [48, 53, 56, 62, 84, 88, 91, 98, 110, 118, 121, 133, 140, 142, 149, 150, 171, 172, 176, 178, 179, 185, 193, 202, 208, 211, 224, 230, 246, 246, 263, 264, 299, 305, 360, 364, 379, 379, 400, 405, 408, 410]}, "dispersion_cm-1": {"(ζ, 0, 0)": {"ζ = 0": [0, 0, 0, 25, 72, 86, 89, 96, 111, 114, 124, 129, 134, 149, 159, 164, 165, 167, 172, 176, 193, 194, 195, 207, 209, 215, 215, 218, 226, 243, 249, 294, 299, 310, 358, 360, 371, 379, 403, 404, 409, 422], "ζ = 1/4*": [22, 24, 37, 38, 64, 76, 95, 96, 108, 115, 120, 129, 133, 146, 162, 165, 165, 166, 173, 175, 192, 193, 196, 199, 209, 214, 216, 218, 227, 236, 266, 294, 299, 305, 358, 360, 372, 377, 402, 402, 413, 421], "ζ = 1/2": [39, 39, 48, 48, 61, 61, 97, 97, 110, 110, 121, 121, 140, 140, 163, 163, 168, 168, 172, 172, 191, 191, 197, 197, 211, 211, 217, 217, 231, 231, 286, 286, 300, 300, 359, 359, 374, 374, 402, 402, 418, 418]}, "(0, ζ, 0)": {"ζ = 0": [0, 0, 0, 25, 72, 84, 86, 89, 111, 124, 129, 130, 134, 157, 159, 159, 165, 167, 172, 176, 193, 195, 199, 209, 210, 212, 218, 226, 232, 249, 251, 263, 294, 315, 358, 362, 371, 396, 396, 403, 409, 411], "ζ = 1/2*": [-25, 42, 47, 74, 75, 83, 91, 92, 97, 117, 121, 123, 128, 151, 152, 155, 167, 170, 176, 180, 186, 192, 201, 213, 214, 227, 229, 231, 234, 247, 249, 262, 296, 308, 361, 365, 378, 394, 396, 404, 408, 409], "ζ = 1": [-38, 58, 66, 80, 85, 98, 101, 101, 103, 114, 114, 119, 120, 126, 148, 155, 168, 170, 172, 185, 191, 191, 204, 216, 220, 228, 232, 234, 243, 243, 248, 260, 299, 300, 363, 366, 386, 392, 397, 406, 407, 409]}, "(0, 0, ζ)": {"ζ = 0": [0, 0, 0, 25, 75, 84, 86, 89, 114, 116, 124, 129, 139, 149, 157, 159, 167, 168, 172, 176, 193, 193, 196, 207, 209, 210, 215, 218, 240, 243, 249, 263, 299, 338, 360, 360, 374, 379, 396, 404, 409, 423], "ζ = 1/2*": [20, 45, 55, 76, 86, 88, 97, 110, 111, 115, 118, 118, 135, 142, 152, 155, 161, 166, 173, 181, 184, 186, 186, 209, 209, 217, 224, 227, 248, 248, 258, 262, 301, 310, 362, 363, 378, 380, 401, 401, 405, 416], "ζ = 1": [-38, 58, 66, 80, 85, 98, 101, 101, 103, 114, 114, 119, 120, 126, 148, 155, 168, 170, 172, 185, 191, 191, 204, 216, 220, 228, 232, 234, 243, 243, 248, 260, 299, 300, 363, 366, 386, 392, 397, 406, 407, 409]}}, "density_of_states": {"bin_width_cm-1": 25, "percent_of_modes": [1, 3, 5, 8, 10, 6, 10, 11, 9, 8, 5, 2, 3, 0, 5, 5, 9], "percent_imaginary": 0.5}, "mean_frequency_cm-1": null, "zero_point_energy_meV_per_atom": null, "vibrational_entropy_J_per_K_mol_atoms": null, "isochoric_heat_capacity_J_per_K_mol_atoms": null}, "structure": {"cell": {"a": 9.551, "b": 9.92, "c": 6.875}, "sites": [["Ca", "4a", 0, 0, 0], ["Ca", "4b", 0.25, 0.1893, 0.4501], ["Ge", "4b", 0.25, 0.2717, 0.9642], ["S", "4b", 0.25, 0.0736, 0.809], ["S", "4b", 0.25, 0.4321, 0.7389], ["S", "8c", 0.0621, 0.2716, 0.152]], "relaxed_in": "r²SCAN", "starting_structure": "a calculated one from the Open Quantum Materials Database"}, "ground_state": {"method": "r²SCAN", "program": "our DFT code", "energy_above_hull_meV_per_atom": 40, "magnetic_order": "none"}, "notes_on_the_results": {"notes": ["There are imaginary modes at 1 of the 6 wavevectors that were calculated. The lowest calculated mode is 38i cm⁻¹ at the zone-boundary point q = (0, 0, 1) ≡ (0, 1, 0). It has 67% of its kinetic energy on Ca and 33% on S. Ca moves furthest. So the crystal would distort at 0 K, unless zero-point motion prevents it. Heat can make such a structure stable, which harmonic phonons can't show.", "The sums over the modes don't count as values, since they need every mode to be real. With every imaginary mode, which is 0.5% of all, taken as a real one of the same size, the sums over the zone give a mean frequency of 207 cm⁻¹, a zero-point energy of 38.4 meV per atom, and at 298 K an entropy of 30.6 and a heat capacity of 22.6 J/(K·mol of atoms). The lowest gap in the spectrum runs from 338 to 358 cm⁻¹.", "The remaining notes are on the crystal's structure and ground state.", "The crystal lies 40 meV per atom above another structure of this formula, one from the Materials Project in space group Pnma."]}, "run_times": {"this_property": ["Our DFT code, r²SCAN single point, 27 runs (14 atoms, 64 k-points): 19 to 35 s each on 4 vCPUs, summing to 11 min.", "Our DFT code, r²SCAN single point, 81 runs (28 atoms, 32 k-points): 11 to 26 s each on 16 vCPUs, summing to 21 min.", "Our DFT code, r²SCAN DFPT permittivity and Born charges with their ground state (14 atoms, 48 k-points, further k-points of its own for the field's response): 29 s on 16 vCPUs (Intel Xeon).", "phonopy, phonon spectrum and thermal properties from given force constants (14 atoms): 2 s on 4 vCPUs (AMD EPYC).", "phonopy, phonon density of states from given force constants (14 atoms): 1 s on 4 vCPUs (AMD EPYC).", "phonopy, phonon dispersion from given force constants (14 atoms): 1 s on 4 vCPUs (AMD EPYC).", "Together these used 6.5 vCPU-hours."]}}